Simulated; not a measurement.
{"formula": "KMgAs", "space_group": "P4/nmm", "property": "electric field gradients and quadrupole couplings", "method": {"name": "r²SCAN+rVV10", "program": "dft", "known_error": "In our tests on 74 crystals, 83 quadrupole couplings of various elements lay typically 10% from the measured ones, and within 25% four times in five, though small ones can be far off."}, "notes": ["The gradients are for atoms at rest. Vzz is the tensor's principal value of largest size. A coupling is the size of eQVzz/h, for the isotope's tabulated quadrupole moment Q (Stone, IAEA, INDC(NDS)-0833, 2021).", "The remaining notes are on the crystal's structure and ground state.", "The gap in r²SCAN+rVV10 is typically 20 to 30% too narrow, by our tests."], "structure": {"origin_choice": 2, "cell": {"a": 4.531, "c": 7.699}, "sites": [["K", "2c", 0.25, 0.25, 0.3595], ["Mg", "2a", 0.75, 0.25, 0], ["As", "2c", 0.25, 0.25, 0.8081]], "relaxed_in": "r²SCAN+rVV10", "starting_structure": "a calculated one from the Materials Project"}, "values": {"sites": {"K": {"Vzz_1e21_V_per_m2": 0.117, "asymmetry": 0.0, "isotope": "39K", "quadrupole_coupling_size_MHz": 0.171, "highest_NQR_line_MHz": 0.086}, "Mg": {"Vzz_1e21_V_per_m2": 0.56, "asymmetry": 0.0, "isotope": "25Mg", "quadrupole_coupling_size_MHz": 2.69, "highest_NQR_line_MHz": 0.808}, "As": {"Vzz_1e21_V_per_m2": 1.1, "asymmetry": 0.0, "Vzz_axis": "along c", "isotope": "75As", "quadrupole_coupling_size_MHz": 8.3, "highest_NQR_line_MHz": 4.15}}}, "ground_state": {"method": "r²SCAN+rVV10", "program": "dft", "energy_above_hull_meV_per_atom": 0, "magnetic_order": "none"}, "notes_on_the_results": {"notes": ["By Löwdin's projections, As's p orbital along the axis of Vzz holds 1.66 electrons, and the two across it 1.66 each on average. These counts move charge from anions to cations, so they compare only between sites with like neighbours, and to about 0.03 electron. In our tests an imbalance of under 0.2 electron followed the gradient poorly."]}, "run_times": {"this_property": ["r²SCAN+rVV10 single point with electric field gradients (6 atoms, 256 k-points): 9 s on 4 vCPUs (AMD EPYC).", "r²SCAN+rVV10 single point (6 atoms, 256 k-points): 9 s on 4 vCPUs (AMD EPYC).", "Together these used 72 vCPU-seconds."]}}